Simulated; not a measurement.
{"series": "Hf0.5Zr0.5O2 with n Y on cation sites, n Ga on cation sites and n anion vacancies, in a cell of 32 formula units, stress-free", "what_changes": "the number n", "about": "These values are gathered from the members' own records, and the series may have further members that aren't given here. A pair of members is compared in the methods that have both. The methods disagree on it if two put it in opposite orders, each by more than any stated margin, and it's otherwise too close to tell if one is within that margin. Signs are counted likewise. A percentage is null where the mean size is within the margin. Agreement between methods doesn't show that they're right.", "quantities": [{"quantity": "the monoclinic (P2₁/c) phase's energy over the polar phase's, in meV per formula unit", "methods_and_checks": ["DFT, from structures that the learned potential PET-MAD proposed. Each semilocal functional has its own relaxations, and any other method is a single point on those of r²SCAN+rVV10. The nearest checks against measurements follow, for r²SCAN+rVV10. The tetragonal phase's energy over the monoclinic's at 0 K, against the heats of that change in hot HfO2 and ZrO2: 28% too high on 2 values (mark 30%); the change is 98% off. This missed our marks. Whether the dopants with which one lab found a high remanent polarisation (Y, La, Sr, Ba, Nd, Sm and Er) favour polar over monoclinic HfO2, at 6.25%, more than those with a low one (Al, Ga, In, Mg, Co and Ni): 42 of 42 pairs go the right way. This met our marks. The order within either group wasn't tested. Which way HfO2's phases move with more Y, Sr, Ba, Mg or Ce, against experiment: 5 of 6 go the right way. This met our marks. The wrong one is Mg's."], "members": [{"member": "n = 0 (Hf16Zr16O64)", "r²SCAN+rVV10": -38.9, "r²SCAN": -55.7, "PBEsol": -56.4, "LDA": -44.2, "HSE06": -65.6}, {"member": "n = 1 (Hf15Zr15YGaO63)", "r²SCAN+rVV10": -32.1, "r²SCAN": -48.5, "PBEsol": -49.1, "LDA": -36.2, "HSE06": -59.5}, {"member": "n = 2 (Hf14Zr14Y2Ga2O62)", "r²SCAN": -36.3, "PBEsol": -36.9, "LDA": -25.5, "HSE06": -47.8}]}, {"quantity": "the tetragonal (P4₂/nmc) phase's energy over the polar phase's, in meV per formula unit", "methods_and_checks": ["DFT, from structures that the learned potential PET-MAD proposed. Each semilocal functional has its own relaxations, and any other method is a single point on those of r²SCAN+rVV10. The nearest checks against measurements follow, for r²SCAN+rVV10. The tetragonal phase's energy over the monoclinic's at 0 K, against the heats of that change in hot HfO2 and ZrO2: 28% too high on 2 values (mark 30%); the change is 98% off. This missed our marks. Whether the dopants with which one lab found a high remanent polarisation (Y, La, Sr, Ba, Nd, Sm and Er) favour polar over monoclinic HfO2, at 6.25%, more than those with a low one (Al, Ga, In, Mg, Co and Ni): 42 of 42 pairs go the right way. This met our marks. The order within either group wasn't tested. Which way HfO2's phases move with more Y, Sr, Ba, Mg or Ce, against experiment: 5 of 6 go the right way. This met our marks. The wrong one is Mg's."], "members": [{"member": "n = 0 (Hf16Zr16O64)", "r²SCAN+rVV10": 53.9, "r²SCAN": 56.4, "PBEsol": 50.5, "LDA": 39.2, "HSE06": 54.2}, {"member": "n = 1 (Hf15Zr15YGaO63)", "r²SCAN+rVV10": 13.6, "r²SCAN": 15.1, "PBEsol": 13.2, "LDA": 1.0, "HSE06": 15.0}, {"member": "n = 2 (Hf14Zr14Y2Ga2O62)", "r²SCAN": -20.0, "PBEsol": -22.8, "LDA": -38.0, "HSE06": -18.7}]}, {"quantity": "the polar phase's gap, in eV", "methods_and_checks": ["DFT, from structures that the learned potential PET-MAD proposed. Each semilocal functional has its own relaxations, and any other method is a single point on those of r²SCAN+rVV10. The gap counts a defect's level. The nearest checks against measurements follow. The HSE06 gap, against a film of Hf0.5Zr0.5O2: 6% too high on 1 value (mark 10%). This met our marks."], "members": [{"member": "n = 0 (Hf16Zr16O64)", "r²SCAN+rVV10": 4.58, "r²SCAN": 4.58, "PBEsol": 4.03, "LDA": 4.05, "HSE06": 5.72}, {"member": "n = 1 (Hf15Zr15YGaO63)", "r²SCAN+rVV10": 3.97, "r²SCAN": 4.0, "PBEsol": 3.53, "LDA": 3.54, "HSE06": 5.08}, {"member": "n = 2 (Hf14Zr14Y2Ga2O62)", "r²SCAN+rVV10": 4.01, "r²SCAN": 4.07, "PBEsol": 3.56, "LDA": 3.55, "HSE06": 5.13}], "agreement": {"margin": 0.03, "all methods": {"on_each_member's_sign": {"agree": 3, "disagree": 0}, "on_each_pair's_order": {"agree": 2, "disagree": 0, "too_close_to_tell": 1}}, "r²SCAN against r²SCAN+rVV10": {"on_each_member's_sign": {"agree": 3, "disagree": 0}, "on_each_pair's_order": {"agree": 3, "disagree": 0}, "mean_difference": 0.03, "mean_absolute_difference_as_percent_of_the_mean_size": 0.7, "mean_absolute_difference_in_changes_between_members_as_percent_of_their_mean_size": 9.8}, "PBEsol against r²SCAN+rVV10": {"on_each_member's_sign": {"agree": 3, "disagree": 0}, "on_each_pair's_order": {"agree": 2, "disagree": 0, "too_close_to_tell": 1}, "mean_difference": -0.48, "mean_absolute_difference_as_percent_of_the_mean_size": 11.5, "mean_absolute_difference_in_changes_between_members_as_percent_of_their_mean_size": 18.0}, "LDA against r²SCAN+rVV10": {"on_each_member's_sign": {"agree": 3, "disagree": 0}, "on_each_pair's_order": {"agree": 2, "disagree": 0, "too_close_to_tell": 1}, "mean_difference": -0.473, "mean_absolute_difference_as_percent_of_the_mean_size": 11.3, "mean_absolute_difference_in_changes_between_members_as_percent_of_their_mean_size": 16.4}, "HSE06 against r²SCAN+rVV10": {"on_each_member's_sign": {"agree": 3, "disagree": 0}, "on_each_pair's_order": {"agree": 3, "disagree": 0}, "mean_difference": 1.12, "mean_absolute_difference_as_percent_of_the_mean_size": 26.8, "mean_absolute_difference_in_changes_between_members_as_percent_of_their_mean_size": 4.9}}}, {"quantity": "the barrier to uniform reversal by the tetragonal structure, in meV per formula unit", "methods_and_checks": ["DFT, from structures that the learned potential PET-MAD proposed. Each semilocal functional has its own relaxations, and any other method is a single point on those of r²SCAN+rVV10. A barrier is its top over the starting state, so it leaves out the larger climb from any lower structure on the way. Barriers have no measured values. The nearest checks against measurements follow, for r²SCAN+rVV10. The steepest slope of a uniform reversal's energy against its polarisation, on the route where it's least, against the coercive fields along c of (111) HfO2 films with Ce, Y or Zr: 7.7 times as large on 5 values (mark 50%). This missed our marks. Films switch by nuclei and moving walls."], "members": [{"member": "n = 0 (Hf16Zr16O64)", "r²SCAN+rVV10": 62.2, "r²SCAN": 61.1, "PBEsol": 59.2, "LDA": 56.9, "HSE06": 59.4}, {"member": "n = 1 (Hf15Zr15YGaO63)", "note": "Its own record lists a doubt. In LDA the band by the tetragonal structure settled on another way than in r²SCAN+rVV10, so its top (42.1 meV per formula unit) isn't counted as this route's barrier.", "r²SCAN+rVV10": 41.2, "r²SCAN": 40.1, "PBEsol": 40.2, "HSE06": 38.6}, {"member": "n = 2 (Hf14Zr14Y2Ga2O62)", "note": "Its own record lists a doubt. In PBEsol, the reversed state of the route by the tetragonal structure relaxed to a structure nearer to the tetragonal phase. In LDA, the reversed state of the route by the tetragonal structure relaxed to a structure nearer to the tetragonal phase.", "r²SCAN+rVV10": 44.6, "r²SCAN": 44.0, "HSE06": 40.2}], "agreement": {"margin": 2.0, "all methods": {"on_each_member's_sign": {"agree": 3, "disagree": 0}, "on_each_pair's_order": {"agree": 2, "disagree": 0, "too_close_to_tell": 1}}, "r²SCAN against r²SCAN+rVV10": {"on_each_member's_sign": {"agree": 3, "disagree": 0}, "on_each_pair's_order": {"agree": 3, "disagree": 0}, "mean_difference": -0.933, "mean_absolute_difference_as_percent_of_the_mean_size": 1.9, "mean_absolute_difference_in_changes_between_members_as_percent_of_their_mean_size": 2.4}, "HSE06 against r²SCAN+rVV10": {"on_each_member's_sign": {"agree": 3, "disagree": 0}, "on_each_pair's_order": {"agree": 2, "disagree": 0, "too_close_to_tell": 1}, "mean_difference": -3.27, "mean_absolute_difference_as_percent_of_the_mean_size": 6.6, "mean_absolute_difference_in_changes_between_members_as_percent_of_their_mean_size": 8.6}, "PBEsol against r²SCAN+rVV10": {"on_each_member's_sign": {"agree": 2, "disagree": 0}, "on_each_pair's_order": {"agree": 1, "disagree": 0}, "mean_difference": -2.0, "mean_absolute_difference_as_percent_of_the_mean_size": 3.9, "mean_absolute_difference_in_changes_between_members_as_percent_of_their_mean_size": 9.5}}}, {"quantity": "the barrier to uniform reversal across the cation planes, in meV per formula unit", "methods_and_checks": ["DFT, from structures that the learned potential PET-MAD proposed. Each semilocal functional has its own relaxations, and any other method is a single point on those of r²SCAN+rVV10. A barrier is its top over the starting state, so it leaves out the larger climb from any lower structure on the way. Barriers have no measured values. The nearest checks against measurements follow, for r²SCAN+rVV10. The steepest slope of a uniform reversal's energy against its polarisation, on the route where it's least, against the coercive fields along c of (111) HfO2 films with Ce, Y or Zr: 7.7 times as large on 5 values (mark 50%). This missed our marks. Films switch by nuclei and moving walls."], "members": [{"member": "n = 0 (Hf16Zr16O64)", "r²SCAN+rVV10": 148.2, "r²SCAN": 161.8, "PBEsol": 152.4, "LDA": 148.3, "HSE06": 181.5}, {"member": "n = 1 (Hf15Zr15YGaO63)", "r²SCAN+rVV10": 135.7, "r²SCAN": 148.0, "PBEsol": 137.5, "LDA": 133.6, "HSE06": 165.7}, {"member": "n = 2 (Hf14Zr14Y2Ga2O62)", "r²SCAN+rVV10": 145.3, "r²SCAN": 156.0, "PBEsol": 143.3, "LDA": 141.6, "HSE06": 170.2}], "agreement": {"margin": 2.0, "all methods": {"on_each_member's_sign": {"agree": 3, "disagree": 0}, "on_each_pair's_order": {"agree": 3, "disagree": 0}}, "r²SCAN against r²SCAN+rVV10": {"on_each_member's_sign": {"agree": 3, "disagree": 0}, "on_each_pair's_order": {"agree": 3, "disagree": 0}, "mean_difference": 12.2, "mean_absolute_difference_as_percent_of_the_mean_size": 8.5, "mean_absolute_difference_in_changes_between_members_as_percent_of_their_mean_size": 23.2}, "PBEsol against r²SCAN+rVV10": {"on_each_member's_sign": {"agree": 3, "disagree": 0}, "on_each_pair's_order": {"agree": 3, "disagree": 0}, "mean_difference": 1.33, "mean_absolute_difference_as_percent_of_the_mean_size": 1.9, "mean_absolute_difference_in_changes_between_members_as_percent_of_their_mean_size": 49.6}, "LDA against r²SCAN+rVV10": {"on_each_member's_sign": {"agree": 3, "disagree": 0}, "on_each_pair's_order": {"agree": 3, "disagree": 0}, "mean_difference": -1.9, "mean_absolute_difference_as_percent_of_the_mean_size": 1.4, "mean_absolute_difference_in_changes_between_members_as_percent_of_their_mean_size": 30.4}, "HSE06 against r²SCAN+rVV10": {"on_each_member's_sign": {"agree": 3, "disagree": 0}, "on_each_pair's_order": {"agree": 3, "disagree": 0}, "mean_difference": 29.4, "mean_absolute_difference_as_percent_of_the_mean_size": 20.5, "mean_absolute_difference_in_changes_between_members_as_percent_of_their_mean_size": 67.2}}}, {"quantity": "the barrier on the lowest free path found, in meV per formula unit", "methods_and_checks": ["DFT, from structures that the learned potential PET-MAD proposed. Each semilocal functional has its own relaxations, and any other method is a single point on those of r²SCAN+rVV10. A barrier is its top over the starting state, so it leaves out the larger climb from any lower structure on the way. On a free path the rows of atoms needn't reverse in step, so its barrier depends on the cell's size. The main method is r²SCAN+rVV10. The other methods have only the saddle that is highest in the main one. Barriers have no measured values. The nearest checks against measurements follow, for r²SCAN+rVV10. The steepest slope of a uniform reversal's energy against its polarisation, on the route where it's least, against the coercive fields along c of (111) HfO2 films with Ce, Y or Zr: 7.7 times as large on 5 values (mark 50%). This missed our marks. Films switch by nuclei and moving walls."], "members": [{"member": "n = 0 (Hf16Zr16O64)", "r²SCAN+rVV10": 56.8, "r²SCAN": 61.4, "PBEsol": 56.3, "LDA": 55.9}, {"member": "n = 1 (Hf15Zr15YGaO63)", "r²SCAN+rVV10": 33.5, "r²SCAN": 33.6, "PBEsol": 32.4, "LDA": 30.1, "HSE06": 31.9}, {"member": "n = 2 (Hf14Zr14Y2Ga2O62)", "note": "Its own record lists a doubt. In LDA no saddle was found near the free path's top, so it has no value there.", "r²SCAN+rVV10": 44.4, "r²SCAN": 40.1, "PBEsol": 42.0, "HSE06": 37.8}]}, {"quantity": "the polarisation that reverses by the tetragonal structure, in μC/cm²", "methods_and_checks": ["DFT, from structures that the learned potential PET-MAD proposed. Each semilocal functional has its own relaxations, and any other method is a single point on those of r²SCAN+rVV10. The nearest checks against measurements follow, for r²SCAN+rVV10. The polarisation by the tetragonal route, against spontaneous ones inferred from Y-doped HfO2 films: 12% off on 3 values (mark 20%). This met our marks. That polarisation, against √3 times the remanent one of (111) HfO2 films with Ce, Y or Zr: 2.1 times as large on 5 values (mark 20%); the changes are 46% off; 2 of 2 go the right way. This missed our marks. A remanent value counts only the part of a film that is polar and switches."], "members": [{"member": "n = 0 (Hf16Zr16O64)", "r²SCAN+rVV10": 53.8, "r²SCAN": 52.0, "PBEsol": 54.5, "LDA": 56.7}, {"member": "n = 1 (Hf15Zr15YGaO63)", "r²SCAN+rVV10": 47.7, "r²SCAN": 45.9, "PBEsol": 48.5, "LDA": 49.9}, {"member": "n = 2 (Hf14Zr14Y2Ga2O62)", "note": "Its own record lists a doubt. In PBEsol, the reversed state of the route by the tetragonal structure relaxed to a structure nearer to the tetragonal phase. In LDA, the reversed state of the route by the tetragonal structure relaxed to a structure nearer to the tetragonal phase.", "r²SCAN+rVV10": 39.5, "r²SCAN": 38.9}], "agreement": {"margin": 0.3, "all methods": {"on_each_member's_sign": {"agree": 3, "disagree": 0}, "on_each_pair's_order": {"agree": 3, "disagree": 0}}, "r²SCAN against r²SCAN+rVV10": {"on_each_member's_sign": {"agree": 3, "disagree": 0}, "on_each_pair's_order": {"agree": 3, "disagree": 0}, "mean_difference": -1.4, "mean_absolute_difference_as_percent_of_the_mean_size": 3.0, "mean_absolute_difference_in_changes_between_members_as_percent_of_their_mean_size": 8.4}, "PBEsol against r²SCAN+rVV10": {"on_each_member's_sign": {"agree": 2, "disagree": 0}, "on_each_pair's_order": {"agree": 1, "disagree": 0}, "mean_difference": 0.75, "mean_absolute_difference_as_percent_of_the_mean_size": 1.5, "mean_absolute_difference_in_changes_between_members_as_percent_of_their_mean_size": 1.6}, "LDA against r²SCAN+rVV10": {"on_each_member's_sign": {"agree": 2, "disagree": 0}, "on_each_pair's_order": {"agree": 1, "disagree": 0}, "mean_difference": 2.55, "mean_absolute_difference_as_percent_of_the_mean_size": 5.0, "mean_absolute_difference_in_changes_between_members_as_percent_of_their_mean_size": 11.5}}}, {"quantity": "the polarisation that reverses across the cation planes, in μC/cm²", "methods_and_checks": ["DFT, from structures that the learned potential PET-MAD proposed. Each semilocal functional has its own relaxations, and any other method is a single point on those of r²SCAN+rVV10. The nearest checks against measurements follow, for r²SCAN+rVV10. The polarisation by the tetragonal route, against spontaneous ones inferred from Y-doped HfO2 films: 12% off on 3 values (mark 20%). This met our marks. That polarisation, against √3 times the remanent one of (111) HfO2 films with Ce, Y or Zr: 2.1 times as large on 5 values (mark 20%); the changes are 46% off; 2 of 2 go the right way. This missed our marks. A remanent value counts only the part of a film that is polar and switches."], "members": [{"member": "n = 0 (Hf16Zr16O64)", "r²SCAN+rVV10": 67.3, "r²SCAN": 68.5, "PBEsol": 67.0, "LDA": 66.7}, {"member": "n = 1 (Hf15Zr15YGaO63)", "r²SCAN+rVV10": 68.1, "r²SCAN": 69.2, "PBEsol": 67.6, "LDA": 67.6}, {"member": "n = 2 (Hf14Zr14Y2Ga2O62)", "r²SCAN+rVV10": 71.2, "r²SCAN": 72.1, "PBEsol": 70.8, "LDA": 72.4}], "agreement": {"margin": 0.3, "all methods": {"on_each_member's_sign": {"agree": 3, "disagree": 0}, "on_each_pair's_order": {"agree": 3, "disagree": 0}}, "r²SCAN against r²SCAN+rVV10": {"on_each_member's_sign": {"agree": 3, "disagree": 0}, "on_each_pair's_order": {"agree": 3, "disagree": 0}, "mean_difference": 1.07, "mean_absolute_difference_as_percent_of_the_mean_size": 1.5, "mean_absolute_difference_in_changes_between_members_as_percent_of_their_mean_size": 7.7}, "PBEsol against r²SCAN+rVV10": {"on_each_member's_sign": {"agree": 3, "disagree": 0}, "on_each_pair's_order": {"agree": 3, "disagree": 0}, "mean_difference": -0.4, "mean_absolute_difference_as_percent_of_the_mean_size": 0.6, "mean_absolute_difference_in_changes_between_members_as_percent_of_their_mean_size": 5.1}, "LDA against r²SCAN+rVV10": {"on_each_member's_sign": {"agree": 3, "disagree": 0}, "on_each_pair's_order": {"agree": 3, "disagree": 0}, "mean_difference": 0.0333, "mean_absolute_difference_as_percent_of_the_mean_size": 1.1, "mean_absolute_difference_in_changes_between_members_as_percent_of_their_mean_size": 46.2}}}]}